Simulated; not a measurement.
{"formula": "Zr2Ir3Pt3", "space_group": "Pmmm", "property": "optical response and colour of a metal", "method": {"name": "r²SCAN", "program": "dft", "known_error": "In our tests on 21 metals, its reflectance near 633 nm missed the measured one by 4 percentage points in the median, but by 19 to 28 in copper, TiN and AuAl₂, and in an earlier test by 38 in VN."}, "notes": ["The spectrum is that of independent particles, without local fields or spin–orbit coupling. The free electrons' damping isn't calculated, but taken as 0.1 eV. The transitions between bands are smeared by 0.1 eV, and their lifetimes, which would smooth peaks and dips, are left out.", "A reflectance is a flat surface's at normal incidence, and the colour is that of its mirror reflection in daylight. They and ε are means over polarisations. The film is free-standing and has that mean ε, and the sunlight is AM1.5G. The sphere is far smaller than the wavelength, and a value for a range is a mean over photon energy. The dip is the lowest clear local minimum from 390 to 750 nm, and its place is only rough.", "The lowest plasmon is taken as the first energy at which ε₁ rises through zero with an ε₂ under 2, or under 5 if that zero is sharp. The strongest peak of energy loss can lie far higher. Over 8 eV ε₁ often grazes zero, so the plasmon can be many eV wide, and another zero could have counted. Its energy hasn't been tested against measurement."], "values": {"unscreened_plasma_energy_of_free_electrons_eV": 5.02, "least_unscreened_plasma_energy_over_polarisations_eV": 4.5, "polarisation_of_plasmon_and_onset": "along b", "lowest_plasmon_eV": 13.35, "interband_onset_eV": null, "reflectance_percent": {"450 nm": 58, "550 nm": 50, "633 nm": 50, "650 nm": 50}, "permittivity_at_633_nm": {"ε1": 11, "ε2": 21}, "dip_in_reflectance": {"wavelength_nm": 580, "reflectance_percent": 49}, "interband_ε2": {"0.5 eV": 27, "0.75 eV": 29, "1 eV": 27, "1.25 eV": 25, "1.5 eV": 24, "2 eV": 21, "3 eV": 29, "5 eV": 12}, "colour_CIELAB": {"L*": 76, "a*": 1, "b*": -7, "C*": 7}, "sunlight_absorbed_by_an_opaque_piece_percent": 44, "daylight_through_a_10_nm_film_percent": 19, "width_of_hyperbolic_range_eV": 0.0, "absorption_of_a_small_sphere_in_water_um2_per_um3": {"400 to 700 nm": 7.3, "700 to 1350 nm": 4.6}, "mean_interband_ε2_from_800_to_2500_nm": 27}, "structure": {"cell": {"a": 3.983, "b": 4.028, "c": 7.877}, "sites": [["Zr", "2q", 0, 0, 0.2464], ["Ir", "1b", 0.5, 0, 0], ["Ir", "1d", 0.5, 0, 0.5], ["Ir", "1e", 0, 0.5, 0], ["Pt", "1g", 0, 0.5, 0.5], ["Pt", "2t", 0.5, 0.5, 0.248]], "relaxed_in": "r²SCAN", "starting_structure": "a calculated one from the Alexandria database"}, "ground_state": {"method": "r²SCAN", "program": "dft", "energy_above_hull_meV_per_atom": 19, "magnetic_order": "none"}, "notes_on_the_results": {"notes": ["The free electrons' plasma energy is 5.02 eV (5.1 along a, 5.5 along b and 4.5 along c). The plasmon is given for light polarised along b, where the crystal conducts best. That polarisation's ε₁ first rises through zero at 1.31 eV, but with an ε₂ of 28 that is too damped to count as a plasmon. The lowest zero that is sharp, or has little loss, is the plasmon at 13.35 eV.", "Up to 8 eV, the mean ε₂ of the transitions between bands has a local peak of 33 at 2.8 eV. For light polarised along b, the ε₂ of the transitions between bands is already over 1 at 0.3 eV, the lowest energy that is looked at, so no onset is given. A clear window, in which it stays under 1 just above the plasmon, is looked for only where the plasmon lies under 5 eV.", "At 633 nm, depending on the polarisation, it reflects 50% along a, 46% along b and 53% along c, a contrast of 7 points.", "The absorption of a small sphere of it in water has no strong, clear peak between 0.5 and 5 eV, but rises to 41 μm² per μm³ by 5 eV. The sphere's plasmon needs ε₁ near −3.5 and a small ε₂.", "From 0.92 eV to 1.30 eV, ε₁ is negative for one polarisation and positive for another, and that is the widest of several such stretches. But to count as hyperbolic it has to be larger in size than ε₂ in both, and no such range is 0.05 eV wide. Within that stretch it comes nearest at 1.08 eV, where ε is 5.3 + 26i along a, −3.9 + 36i along b and 7.9 + 23i along c."]}, "run_times": {"this_property": ["r²SCAN single point with independent-particle optics (8 atoms, 448 k-points, 224-point k-mesh for the optics, 145 bands, k·p interpolation between the k-points): 2.0 min on 4 vCPUs (AMD EPYC)."]}}